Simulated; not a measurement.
{"formula": "Gd3NiAlS7", "space_group": "P6_3", "property": "lattice thermal conductivity", "of": {"temperature_K": 600}, "method": {"name": "the phonons' Boltzmann equation with three-phonon, four-phonon and isotope scattering but none by spins, and wave-like tunnelling between branches, on forces from r²SCAN", "program": "The DFT code, phono3py 4.13 and FourPhonon 1.3, with our own scripts for the force constants", "known_error": "In our test of r²SCAN near 300 K on 7 crystals with such strongly damped phonons, it was typically a factor of 1.4 from the measured value, and mostly too low. None of those was a metal or a magnet, or held hydrogen."}, "notes": ["The crystal is taken as perfectly ordered, and any mixing of its elements on one kind of site, as in a solid solution, would usually lower the conductivity, and greatly if their masses differ widely.", "The conductivity is a mean over directions, for the perfect lattice as it is at 0 K, whether or not that survives to this temperature.", "The force constants were fitted to the forces in 30 randomly displaced supercells, with Born charges found by perturbation theory with PBEsol+U, on the crystal as relaxed in that, with a U of 6.2 eV on Ni.", "The strongest bonds set the cubic forces' share, which says little of a loosely held atom.", "The carriers' medians are weighted by the heat that each mode carries, and that of the free path needn't be the product of the other two. These medians follow whichever modes still carry the heat, so more scattering can raise them.", "Branches are counted from the lowest at each wavevector.", "The phonons' mesh has 225 wavevectors, and a listed mode's share of the heat is that of all its equivalent wavevectors together. The modes nearest Γ also stand for the longer waves that the mesh misses, so their shares, and those of the lowest frequencies, depend on the mesh.", "Tunnelling between branches is in the conductivity, and is left out of the shares of the heat and of the medians.", "An element's sites are numbered in the order in which the structure lists them.", "The heat capacity and the diffusivity too are the vibrations' alone.", "Wavevectors q are in the reciprocal axes of the conventional cell.", "The remaining notes are on the crystal's structure and ground state.", "r²SCAN can choose the wrong magnetic order, or give one to a crystal that really has none."], "caution": "Some of these results are doubtful; see the notes after them.", "values": {"conductivity_W_per_m_K": 1.0, "conductivity_by_axis_W_per_m_K": {"a": 0.85, "b": 0.85, "c": 1.4}, "isotopically_pure_conductivity_W_per_m_K": 1.0, "conductivity_in_100_nm_grains_W_per_m_K": 0.85, "conductivity_by_axis_within_one_100_nm_grain_W_per_m_K": {"a": 0.73, "b": 0.73, "c": 1.1}, "frequency_below_which_heat_is_carried_in_100_nm_grains_cm-1": {"50%": 39, "90%": 100}, "percent_of_heat_by_the_lowest_three_branches_in_100_nm_grains": 72, "lattice_thermal_diffusivity_mm2_per_s": 0.53, "isochoric_heat_capacity_MJ_per_m3_K": 1.95, "heat_carriers": {"median_free_path_nm": 19, "median_speed_km_per_s": 2.2, "median_lifetime_ps": 8.0, "percent_of_heat_capacity_that_carries_half_the_heat": 0.41}, "frequency_below_which_heat_is_carried_cm-1": {"50%": 35, "90%": 82}, "percent_of_heat_by_frequency_cm-1": {"0 to 40": 59, "40 to 60": 21, "60 to 80": 9, "80 to 100": 3, "100 to 120": 2, "120 to 140": 2, "over 140": 4}, "percent_of_heat_by_branch": {"1": 28, "2": 25, "3": 25, "4": 5, "5": 1, "6": 1, "7 to 72": 15}, "modes_that_carry_the_most_heat": [{"branch": 3, "at": "q = (0, 0, 1/9)", "equivalent_wavevectors": 2, "frequency_cm-1": 28, "speed_km_per_s": 4.5, "lifetime_ps": 38, "percent_of_heat": 11.0}, {"branch": 1, "at": "q = (1/5, 0, 1/9)", "equivalent_wavevectors": 12, "frequency_cm-1": 24, "speed_km_per_s": 2.2, "lifetime_ps": 16, "percent_of_heat": 7.3}, {"branch": 3, "at": "q = (1/5, 0, 0)", "equivalent_wavevectors": 6, "frequency_cm-1": 35, "speed_km_per_s": 3.5, "lifetime_ps": 9.3, "percent_of_heat": 6.3}, {"branch": 2, "at": "q = (1/5, 0, 1/9)", "equivalent_wavevectors": 12, "frequency_cm-1": 26, "speed_km_per_s": 2.4, "lifetime_ps": 11, "percent_of_heat": 5.7}, {"branch": 1, "at": "q = (1/5, 0, 0)", "equivalent_wavevectors": 6, "frequency_cm-1": 21, "speed_km_per_s": 2.5, "lifetime_ps": 16, "percent_of_heat": 5.5}, {"branch": 3, "at": "q = (1/5, 0, 1/9)", "equivalent_wavevectors": 12, "frequency_cm-1": 44, "speed_km_per_s": 3.1, "lifetime_ps": 5.9, "percent_of_heat": 5.2}, {"branch": 2, "at": "q = (1/5, 0, 0)", "equivalent_wavevectors": 6, "frequency_cm-1": 22, "speed_km_per_s": 2.6, "lifetime_ps": 13, "percent_of_heat": 5.1}, {"branch": 1, "at": "q = (1/5, 0, 2/9)", "equivalent_wavevectors": 12, "frequency_cm-1": 35, "speed_km_per_s": 2.3, "lifetime_ps": 9.2, "percent_of_heat": 3.5}], "heat_capacity_weighted_anharmonic_linewidth_percent_of_frequency": 4.6, "cubic_forces_at_classical_thermal_displacements_percent_of_harmonic": 24, "four_phonon_percent_of_heat_carrying_phonons_scattering": 9, "tunnelling_percent_of_conductivity": 25}, "structure": {"cell": {"a": 9.657, "c": 6.162}, "sites": [["Gd", "6c", 0.1553, 0.3765, 0], ["Ni", "2a", 0, 0, 0.3317], ["Al", "2b", "1/3", "2/3", 0.4248], ["S", "2b", "1/3", "2/3", 0.7862], ["S", "6c", 0.0912, 0.5686, 0.274], ["S", "6c", 0.0988, 0.2296, 0.5916]], "relaxed_in": "r²SCAN", "starting_structure": "a calculated one from the Open Quantum Materials Database"}, "ground_state": {"method": "r²SCAN", "program": "dft", "energy_above_hull_meV_per_atom": 0, "magnetic_order": "antiferromagnetic"}, "notes_on_the_results": {"notes": ["The forces are those of the antiferromagnetic state that was calculated, at 0 K. Its spins then have less symmetry than the crystal, so the fit averages the force constants over their domains, and misses the harmonic forces by 0.5%. Heat that the spins carry is left out, and so is their scattering of phonons. That scattering would lower the lattice's part, above all where the spins are disordered. In our test at 300 K, MnF₂, MnO and MnTe, and NiO and Fe₂O₃ with a U, came out at 0.7 to 1.4 times their measured conductivities, but Cr₂O₃ at 3.4 times.", "The conductivity would be 8% higher without four-phonon scattering, and unchanged in the relaxation-time approximation.", "Our own correction for the longest sound waves, which phono3py's mesh samples poorly, gives 14% of the conductivity.", "The grains' walls are taken to scatter every phonon. The conductivity in grains includes 0.25 W/(m K) of tunnelling, which was calculated again with the walls' scattering added to the modes' widths. The values by axis within one grain include tunnelling.", "Tunnelling isn't calculated again for the mean values without four-phonon scattering and with one isotope of each element, but is held at 0.25 W/(m K).", "By the fitted force constants, the lowest optical mode at Γ is 46 cm⁻¹, moving the atoms mostly perpendicular to c, with 89% of its kinetic energy on Gd and 11% on S; and the lowest mode of the waves that double the cell, at M, is 40 cm⁻¹, moving the atoms mostly perpendicular to c, with 79% of its kinetic energy on Gd and 18% on S (11% on S2). A mode can be low because its atoms are heavy, so these shares needn't show which atom is held most loosely.", "At 600 K its phonons are strongly damped. Heat then also shifts their frequencies, which is left out, and can change the value by a third or more.", "A separate calculation of its harmonic spectrum, by frozen waves, found no imaginary mode at its own wavevectors.", "The remaining notes are on the crystal's structure and ground state.", "Without a U, the gap in r²SCAN of a compound with moments on an open d shell can be several times too narrow."]}, "run_times": {"this_property": ["Drawing of randomly displaced supercells: 4 s on 4 vCPUs (AMD EPYC).", "r²SCAN single point, 32 runs (spin-polarised): from 64 s (144 atoms, 2 k-points) to 3.9 min (144 atoms, 2×2×2 k-mesh) on 16 vCPUs (AMD EPYC), summing to 71 min.", "r²SCAN single point, 2 runs (240 atoms, 2×2×2 k-mesh, spin-polarised): 5.3 to 8.1 min each on 32 vCPUs (Intel Xeon).", "PBEsol+U single point, 2 runs (48 atoms, spin-polarised): 21 s (12 k-points) and 95 s (48 k-points) on 16 vCPUs (AMD EPYC).", "PBEsol+U relaxation (48 atoms, 12 k-points, spin-polarised, 6 steps): 46 s on 16 vCPUs (AMD EPYC).", "PBEsol+U single point with band energies, 3 runs (48 atoms, 48 k-points, spin-polarised): from 83 s (bands at 9 k-points) to 2.8 min (bands at 45 k-points) on 16 vCPUs (AMD EPYC), summing to 6.7 min.", "PBEsol+U DFPT permittivity and Born charges with their ground state (48 atoms, 18 k-points, further k-points of its own for the field's response, spin-polarised): 5.3 min on 16 vCPUs (AMD EPYC).", "phono3py and FourPhonon, phonon Boltzmann transport with three-phonon scattering and randomly sampled four-phonon processes, after a fit of force constants to given forces (24 atoms, 225 three-phonon q-points): 3.1 min on 16 vCPUs (Intel Xeon).", "Together these used 31 vCPU-hours."]}}